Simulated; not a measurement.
{"capacitor": "A film of wurtzite Al₀.₆₇Sc₀.₃₃N (0001), 8 cation planes thick, at the polar bulk's lattice, on Pt(111) and under Ti(0001)", "model": "It's a periodic stack at 0 K, which starts as one domain with abrupt, coherent interfaces, though the search may move their outermost anions. The two electrodes' slabs touch across the cell's boundary, which shorts the capacitor. The cell's area is 27.6 Å², each plane has 3 of the film's cations, and the electrodes are strained onto it. The alloy is one ordered arrangement, with the same composition in every layer, and its rarer cations in zigzag chains of neighbours across the film, so its gap can differ from a random alloy's. Unless a change is named, the film starts stoichiometric, in whole bilayers. Polarisation is counted from the flat, layered form's, so it points to the metal-polar face.", "method": "Plane-wave PAW DFT in VASP 6.6.1 at 520 eV, with 6 irreducible k-points, Gaussian smearing of 0.15 eV and no spin. For each face the learned potential PET-MAD proposed structures, from a basin-hopping search of the registry and the outermost atoms' places, at one orientation of the electrode. Where it found several low ones, they were ranked by three DFT steps each, in a film of 6 cation planes whose middle was held as in the bulk. PET-MAD alone chose the two electrodes' registry on each other. The whole stack's atoms and its third cell vector were then relaxed in r²SCAN+rVV10, with PET-MAD proposing the steps. Every other method is a single point on that structure. A barrier is the distance from the Fermi level to the film's band edge, extrapolated to its outermost cations along the straight line of the electrostatic potential at its middle's atoms, whose slope is the field. In a polar (001) fluorite that line is fitted with a tail from each face, which falls to 31% a plane, so its field is the one that the middle would have without the faces' distortions. r²SCAN+rVV10's edges are those of a crystal that repeats the film's middle, on a Γ-centred mesh and without spin–orbit coupling. Each other method's edges are those, moved by its difference from r²SCAN+rVV10 in the bulk. r²SCAN+rVV10, PBEsol, LDA and RPBE, whose gaps are too small, are each self-consistent in the whole stack, as is TASK, whose gap is wider. The values with HSE06's edges keep r²SCAN+rVV10's potential and Fermi level in the stack. The polarisation is the Berry phase of the crystal that repeats the middle, and the displacement field adds the electrons' response to the film's field, by PBEsol's optical permittivity. A layer's offset is null where it lacks a fifth or more of the bulk's anions. A contact is a pair within 1.2 times the sum of its covalent radii, and isn't a bond where anions lie between two metals.", "known_errors": "These ideal interfaces miss our marks against measured ones, which are rough, oxidised and full of defects. Our 52 barriers with HSE06's edges are a mean of 0.6 eV (28%) off, counting three that we couldn't calculate as wholly wrong, and their changes between electrodes 0.47 eV (94%), with 71% of signs right. In GaN the Fermi level always came out too near the valence band, by up to 1.2 eV. In our own tests, HSE06 in the whole stack differed from its edges alone by a mean of 0.15 eV, and by up to 0.7 (25%). An electrode twice as thick moved two stacks' barriers by up to 0.07 eV (3%), and Quantum ESPRESSO matched VASP's PBEsol barriers to a mean of 0.01 eV (under 1%). The barriers' changes on switching also miss our mark. Eight are a mean of 0.7 eV (130%) from measured ones, which is worse than guessing no change. SrRuO₃'s screening length on BaTiO₃ is 2.1 and 3.4 times two measured ones. An electrode twice as thick moved two stacks' changes by 0.05 eV (14 and 10%). The four built-in voltages that we checked against measurements were a mean of 1.3 V (about 190%) off, and two had the wrong sign. These energies have no measured values to be checked against. Faces of nearly the same energy can have very different barriers, and the search can miss a lower one. Between HfO₂, Hf₀.₅Zr₀.₅O₂ and ZrO₂ on one electrode, beyond the usual shift between those films, 30% of the barriers differed by over 0.25 eV (14% of their mean), and the worst by 2.5 eV, which can reverse the change on switching. So such a difference may come from the face that was found, and not from the film or electrode.", "doubts": ["Some of these results are doubtful; see the notes after them."], "the_film's_bulk": {"lattice": "stress-free", "atoms_in_its_cell": 12, "that_cell's_r²SCAN+rVV10_edges_A": [5.636, 5.657, 4.96], "angles_deg": [90.0, 90.0, 119.9], "gaps_eV": {"r²SCAN+rVV10": 3.28, "PBEsol": 2.8, "LDA": 2.75, "RPBE": 2.94, "TASK": 3.93, "HSE06": 4.2}, "the_polar_phase's_r²SCAN+rVV10_polarisation_across_the_film_uC_per_cm2": 106.3, "its_PBEsol_optical_permittivity": 5.7}, "the_bottom_electrode": {"crystal": "fcc Pt", "face": "Pt(111)", "r²SCAN+rVV10_bulk_a_b_c_A": [3.935, 3.935, 3.935], "principal_strains_to_fit_the_film_percent": [1.8, 1.3], "atomic_planes": 5, "atoms_in_its_first_plane": {"Pt": 4}}, "the_top_electrode": {"crystal": "hcp Ti", "face": "Ti(0001)", "r²SCAN+rVV10_bulk_a_b_c_A": [2.927, 2.927, 4.626], "principal_strains_to_fit_the_film_percent": [-3.2, -3.7], "atomic_planes": 6, "atoms_in_its_first_plane": {"Ti": 4}}, "on_switching": {"about": "Each polarity has its own lowest interfaces, so these include any change in their bonding or registry, which a real electrode may not follow. The effective screening length is ε₀ times the barrier's change over the displacement field's, and is negative where that bonding outweighs the imperfect screening.", "the_bottom_electrode": {"electron_barrier_with_the_polarisation_pointing_away_less_towards_it_eV": {"the_methods_agree_in_sign": "yes", "r²SCAN+rVV10_with_spin": -0.77}}, "the_top_electrode": {"electron_barrier_with_the_polarisation_pointing_away_less_towards_it_eV": {"the_methods_agree_in_sign": "yes", "r²SCAN+rVV10_with_spin": 0.22}}, "built-in_voltage_as_the_top's_electron_barrier_less_the_bottom's_interpolated_to_no_displacement_field_V": {"the_methods_agree_in_sign": "yes"}, "mean_of_the_two_electron_barriers_upwards_less_downwards_eV": {"r²SCAN+rVV10": -0.49, "PBEsol": -0.51, "LDA": -0.5, "RPBE": -0.5, "TASK": -0.5, "the_methods_agree_in_sign": "yes"}, "energy_polarised_upwards_less_downwards_J_per_m2": {"r²SCAN+rVV10": 2.58, "PBEsol": 2.38, "LDA": 2.35, "RPBE": 2.66, "the_methods_agree_in_sign": "yes", "PBEsol_on_a_finer_k-mesh": 2.35, "r²SCAN+rVV10_with_spin": 2.6}, "r²SCAN+rVV10_voltage_on_the_top_electrode_that_would_make_both_equally_stable_to_first_order_V": -1.2}, "polarised_upwards": {"outcome": "It stays polar, with 94% of the bulk's polarisation across its middle.", "between_the_outermost_cation_planes_A": 17.27, "barriers_at_the_bottom_and_top_eV": {"HSE06's edges on r²SCAN+rVV10's line-up": {"for_electrons": [1.84, 1.22], "for_holes": [2.05, 2.67]}, "r²SCAN+rVV10": {"for_electrons": [1.5, 0.88], "for_holes": [1.47, 2.1]}, "PBEsol": {"for_electrons": [1.21, 0.61], "for_holes": [1.28, 1.88]}, "LDA": {"for_electrons": [1.18, 0.55], "for_holes": [1.26, 1.88]}, "RPBE": {"for_electrons": [1.31, 0.74], "for_holes": [1.32, 1.89]}, "TASK": {"for_electrons": [1.97, 1.2], "for_holes": [1.65, 2.42]}, "PBEsol_on_a_finer_k-mesh": {"for_electrons": [1.21, 0.61], "for_holes": [1.28, 1.88]}, "r²SCAN+rVV10_with_spin": {"for_electrons": [1.51, 0.87], "for_holes": [1.47, 2.11]}}, "r²SCAN+rVV10_in_the_middle": {"upward_polarisation_of_its_structure_at_no_field_uC_per_cm2": 100.2, "upward_displacement_field_uC_per_cm2": 98.4, "strain_across_the_film_percent": -0.8}, "r²SCAN+rVV10_cation_planes_from_the_bottom": {"height_A": [0.0, 2.49, 4.97, 7.44, 9.89, 12.34, 14.87, 17.27], "cations'_offset_above_their_layer's_anions_A": [0.41, 0.48, 0.48, 0.48, 0.46, 0.47, 0.54, -2.29], "that_offset_in_the_bulk_A": [0.5, 0.5, 0.5, 0.5, 0.5, 0.5, 0.5, 0.5], "states_at_the_Fermi_level_per_eV_and_cation": [0.022, 0.0042, 0.00043, 0.00022, 0.00052, 0.006, 0.031, 0.12], "cations'_mean_Bader_charge_e": [2.23, 2.23, 2.23, 2.23, 2.23, 2.23, 2.06, 0.02]}, "r²SCAN+rVV10_interfaces": {"bottom": {"outermost_cations_to_the_electrode's_first_plane_A": 2.56, "that_plane's_buckling_A": 0.41, "outermost_non-metals'_heights_beyond_those_cations_A": {"N": [0.26, 0.48, 0.48]}, "contacts_from_the_film_to_the_electrode": [{"pair": "N–Pt", "per_nm2": 10.9, "shortest_and_mean_A": [2.1, 2.13]}, {"pair": "Sc–Pt", "per_nm2": 14.5, "shortest_and_mean_A": [2.65, 3.3]}, {"pair": "Al–Pt", "per_nm2": 21.7, "shortest_and_mean_A": [3.0, 3.04]}], "Bader_charge_of_the_electrode's_nearer_half_e_per_nm2": 0.47, "outermost_non-metals'_mean_Bader_charges_e": {"N": -1.84}, "search": "PET-MAD relaxed 192 structures, and DFT tried 4. In J/m² over the chosen one they had 0.00, 0.01, 0.24, 0.23 in r²SCAN+rVV10, roughly, and 0.00, 0.07, 0.19, 0.21 on PET-MAD."}, "top": {"outermost_cations_to_the_electrode's_first_plane_A": 2.32, "that_plane's_buckling_A": 1.91, "outermost_non-metals'_heights_beyond_those_cations_A": {"N": [1.55, 2.32, 3.02]}, "contacts_from_the_film_to_the_electrode": [{"pair": "N–Ti", "per_nm2": 54.3, "shortest_and_mean_A": [1.99, 2.09]}, {"pair": "Al–Ti", "per_nm2": 21.7, "shortest_and_mean_A": [2.59, 2.92]}, {"pair": "Sc–Ti", "per_nm2": 25.3, "shortest_and_mean_A": [2.92, 3.23]}], "this_face_has_reacted": "The electrode took 3 of the film's N in each cell, against 3 of its cations in a plane.", "Bader_charge_of_the_electrode's_nearer_half_e_per_nm2": 18.14, "outermost_non-metals'_mean_Bader_charges_e": {"N": -1.93}, "search": "Of 192 structures relaxed on PET-MAD, no other was distinct and low enough to try in DFT."}}, "r²SCAN+rVV10_structure": {"formula": "N24Sc8Al16Ti24Pt20", "cell_A": [[5.636, 0.0, 0.0], [-2.818, 4.905, 0.0], [-0.22, -0.898, 45.936]], "only_these_atoms_are_printed": "those from 0.7 Å inside the outermost cations' planes to 3.7 Å outside", "atoms_x_y_z_A": "Pt 2.77 4.89 -2.82; Pt 4.29 2.31 -2.50; Pt 1.47 2.56 -2.50; Pt -0.20 4.87 -2.41; N 4.58 1.83 -0.48; N 1.76 3.04 -0.48; N -0.71 4.89 -0.26; Sc 2.78 4.89 -0.17; Al 2.84 1.65 0.08; Al 0.02 3.22 0.09; Al 1.64 2.53 17.02; Al -1.15 2.42 17.23; Sc 2.78 0.05 17.56; Ti 2.70 4.81 18.56; N -1.20 3.58 18.82; Ti 0.74 2.80 19.44; N 0.89 4.83 19.59; Ti 3.78 1.97 19.89; N 0.11 1.09 20.29; Ti -1.01 4.86 20.47"}}, "polarised_downwards": {"outcome": "It stays polar, with 107% of the bulk's polarisation across its middle.", "between_the_outermost_cation_planes_A": 17.58, "barriers_at_the_bottom_and_top_eV": {"HSE06's edges on r²SCAN+rVV10's line-up": {"for_electrons": [2.62, 1.43], "for_holes": [1.79, 2.98]}, "r²SCAN+rVV10": {"for_electrons": [2.28, 1.09], "for_holes": [1.21, 2.4]}, "PBEsol": {"for_electrons": [1.96, 0.88], "for_holes": [1.05, 2.13]}, "LDA": {"for_electrons": [1.9, 0.83], "for_holes": [1.06, 2.13]}, "RPBE": {"for_electrons": [2.06, 0.99], "for_holes": [1.09, 2.16]}, "TASK": {"for_electrons": [2.77, 1.4], "for_holes": [1.36, 2.73]}, "PBEsol_on_a_finer_k-mesh": {"for_electrons": [1.95, 0.87], "for_holes": [1.05, 2.14]}, "r²SCAN+rVV10_with_spin": {"for_electrons": [2.28, 1.09], "for_holes": [1.21, 2.4]}}, "upward_field_in_the_film_MV_per_cm": {"r²SCAN+rVV10": -6.8, "PBEsol": -6.1, "LDA": -6.1, "RPBE": -6.0, "TASK": -7.8}, "r²SCAN+rVV10_in_the_middle": {"upward_polarisation_of_its_structure_at_no_field_uC_per_cm2": -113.5, "upward_displacement_field_uC_per_cm2": -116.9, "strain_across_the_film_percent": 0.8}, "r²SCAN+rVV10_cation_planes_from_the_bottom": {"height_A": [0.0, 2.55, 5.05, 7.54, 10.04, 12.54, 15.06, 17.58], "cations'_offset_above_their_layer's_anions_A": [-0.59, -0.54, -0.54, -0.54, -0.54, -0.55, -0.53, -2.45], "that_offset_in_the_bulk_A": [-0.5, -0.5, -0.5, -0.5, -0.5, -0.5, -0.5, -0.5], "states_at_the_Fermi_level_per_eV_and_cation": [0.02, 0.01, 0.00067, 0.00026, 0.00013, 0.0007, 0.0076, 0.097], "cations'_mean_Bader_charge_e": [2.18, 2.23, 2.23, 2.23, 2.22, 2.22, 2.22, 0.61]}, "r²SCAN+rVV10_interfaces": {"bottom": {"outermost_cations_to_the_electrode's_first_plane_A": 2.41, "that_plane's_buckling_A": 0.09, "outermost_non-metals'_heights_beyond_those_cations_A": {"N": [-0.64, -0.64, -0.49]}, "contacts_from_the_film_to_the_electrode": [{"pair": "Al–Pt", "per_nm2": 7.2, "shortest_and_mean_A": [2.52, 2.53]}, {"pair": "Sc–Pt", "per_nm2": 14.5, "shortest_and_mean_A": [2.7, 3.11]}], "Bader_charge_of_the_electrode's_nearer_half_e_per_nm2": -5.37, "outermost_non-metals'_mean_Bader_charges_e": {"N": -2.18}, "search": "PET-MAD relaxed 192 structures, and DFT tried 4. In J/m² over the chosen one they had 0.00, 0.02, 0.01, 0.26 in r²SCAN+rVV10, roughly, and 0.00, 0.01, 0.03, 0.30 on PET-MAD."}, "top": {"outermost_cations_to_the_electrode's_first_plane_A": 2.42, "that_plane's_buckling_A": 1.72, "outermost_non-metals'_heights_beyond_those_cations_A": {"N": [1.72, 2.46, 3.18]}, "contacts_from_the_film_to_the_electrode": [{"pair": "N–Ti", "per_nm2": 54.3, "shortest_and_mean_A": [1.96, 2.08]}, {"pair": "Al–Ti", "per_nm2": 21.7, "shortest_and_mean_A": [2.54, 2.81]}, {"pair": "Sc–Ti", "per_nm2": 21.7, "shortest_and_mean_A": [2.9, 3.25]}], "this_face_has_reacted": "The electrode took 3 of the film's N in each cell, against 3 of its cations in a plane.", "Bader_charge_of_the_electrode's_nearer_half_e_per_nm2": 18.71, "outermost_non-metals'_mean_Bader_charges_e": {"N": -1.82}, "search": "PET-MAD relaxed 192 structures, and DFT tried 4. In J/m² over the chosen one they had 0.13, 0.00, 0.25, 0.26 in r²SCAN+rVV10, roughly, and -0.01, 0.00, 0.09, 0.23 on PET-MAD."}}, "r²SCAN+rVV10_structure": {"formula": "N24Sc8Al16Pt20Ti24", "cell_A": [[5.636, 0.0, 0.0], [-2.818, 4.905, 0.0], [0.437, 2.285, 46.224]], "only_these_atoms_are_printed": "those from 0.7 Å inside the outermost cations' planes to 3.7 Å outside", "atoms_x_y_z_A": "Pt -0.30 4.79 -2.46; Pt 2.53 4.79 -2.40; Pt 1.12 2.33 -2.39; Pt 3.95 2.36 -2.37; Sc 0.86 4.88 -0.03; Al 3.75 3.20 0.01; Al 0.93 1.64 0.02; N -2.68 4.87 0.49; N 2.72 1.74 0.64; N -0.10 3.11 0.64; Al 0.02 3.14 17.41; Al 2.59 1.83 17.47; Sc -2.57 4.76 17.85; Ti 0.27 4.87 19.25; N 4.82 1.00 19.30; Ti 1.12 1.92 19.68; N -1.55 4.79 20.04; Ti -1.47 2.70 20.08; N 0.53 3.55 20.76; Ti 2.28 4.68 20.97"}}, "notes_on_the_results": {"doubts": ["With the film polarised upwards, the top electrode's plane 4, counted from the film, slid over the next by 0.8 Å, out of its crystal's stacking.", "With the film polarised upwards, the top electrode's planes 1, 2 and 3, counted from the film, rearranged, with atoms up to 0.8 Å (rms) from its crystal's sites.", "With the film polarised upwards, the top face reacted in the search and isn't abrupt, as the electrode took 3 of the film's N in each cell, against 3 of its cations in a plane.", "With the film polarised downwards, the top electrode's plane 4, counted from the film, slid over the next by 0.8 Å, out of its crystal's stacking.", "With the film polarised downwards, the top electrode's planes 1, 2 and 3, counted from the film, rearranged, with atoms up to 0.8 Å (rms) from its crystal's sites.", "With the film polarised downwards, the top face reacted in the search and isn't abrupt, as the electrode took 3 of the film's N in each cell, against 3 of its cations in a plane."]}, "run_times": ["r²SCAN+rVV10 relaxation of the film's bulk crystal in VASP (12 atoms): 1,844 s on 32 vCPUs (AMD EPYC).", "r²SCAN+rVV10, PBEsol, LDA, RPBE, TASK band edges of the film's bulk crystal in VASP (12 atoms): 82 s on 32 vCPUs (Intel Xeon).", "HSE06 band edges of the film's bulk crystal in VASP (12 atoms): 927 s on 32 vCPUs (AMD EPYC).", "r²SCAN+rVV10 Berry phases and PBEsol optical permittivity of the film's bulk crystal in VASP (12 atoms): 672 s on 32 vCPUs (AMD EPYC).", "r²SCAN+rVV10 relaxation of an electrode's bulk crystal in VASP, 2 runs (2 to 4 atoms): 309 to 327 s each on 16 vCPUs (AMD EPYC).", "search for an interface's structure with the learned potential PET-MAD, 4 runs (44 to 48 atoms): 191 to 263 s each on 32 vCPUs (AMD EPYC, Intel Xeon).", "first relaxation of a capacitor with the learned potential PET-MAD, 13 runs (56 to 92 atoms): 15 to 25 s each on 8 vCPUs (AMD EPYC, Intel Xeon).", "r²SCAN+rVV10 relaxation of a capacitor in VASP, with steps from PET-MAD, 14 runs (56 to 92 atoms): 666 to 6,935 s each on 32 vCPUs (AMD EPYC, Intel Xeon).", "search for the contact between two electrodes with the learned potential PET-MAD (44 atoms): 34 s on 32 vCPUs (Intel Xeon).", "r²SCAN+rVV10 single point of a capacitor in VASP, with Bader charges by critic2, 2 runs (92 atoms): 1,223 to 1,608 s each on 32 vCPUs (AMD EPYC).", "PBEsol, LDA, RPBE single points of a capacitor in VASP, 2 runs (92 atoms): 1,329 to 1,455 s each on 32 vCPUs (AMD EPYC, Intel Xeon).", "PBEsol single point of a capacitor in VASP, 2 runs (92 atoms): 1,166 to 1,234 s each on 32 vCPUs (AMD EPYC, Intel Xeon).", "r²SCAN+rVV10 single point of a capacitor with spin in VASP, 2 runs (92 atoms): 4,720 to 4,746 s each on 32 vCPUs (AMD EPYC).", "TASK single point of a capacitor in VASP, 2 runs (92 atoms): 1,271 to 1,688 s each on 32 vCPUs (AMD EPYC).", "r²SCAN+rVV10 band edges and Berry phase of a crystal that repeats the film's middle in VASP, 2 runs (12 atoms): 92 to 116 s each on 32 vCPUs (AMD EPYC)."]}